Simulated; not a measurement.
{"formula": "VFe3Co", "space_group": "P2_1/m", "property": "electric field gradients and quadrupole couplings", "method": {"name": "r²SCAN", "program": "dft", "known_error": "In our tests on 74 crystals, none a known magnet or with a U, 83 quadrupole couplings lay typically 10% from the measured ones, but small ones can be far off, and in four salts with nearly degenerate d orbitals Fe's Mössbauer splittings were mostly 1.6 to 3 times too large."}, "notes": ["The gradients are for atoms at rest. Vzz is the tensor's principal value of largest size. A coupling is the size of eQVzz/h, for the isotope's tabulated quadrupole moment Q (Stone, IAEA, INDC(NDS)-0833, 2021). A site's number counts its element's sites in the structure's order.", "The gradients are those of the magnetic state, whose order, uneven filling of the orbitals or slight distortion can give a site a gradient or an asymmetry that the structure's symmetry forbids. Where it makes a site's atoms differ, the largest is given. An NQR line leaves out the hyperfine field of that order, which would split it.", "The remaining notes are on the crystal's structure and ground state.", "r²SCAN puts the magnetic metals Cr, Fe and Co too low in energy beside many of their compounds, so one that has been made can seem unstable, most of all where that element is among its competing phases.", "r²SCAN can give a metal moments that are too large, or that the real one lacks, and can choose the wrong order."], "caution": "Some of these results are doubtful; see the notes after them.", "values": {"sites": {"V": {"Vzz_1e21_V_per_m2": -0.74, "asymmetry": 0.81, "Vzz_axis": "along b", "isotope": "51V", "quadrupole_coupling_size_MHz": 0.931, "highest_NQR_line_MHz": 0.185}, "Fe1": {"Vzz_1e21_V_per_m2": -2.08, "asymmetry": 0.38}, "Fe2": {"Vzz_1e21_V_per_m2": -0.97, "asymmetry": 0.99}, "Fe3": {"Vzz_1e21_V_per_m2": -0.4, "asymmetry": 0.93}, "Co": {"Vzz_1e21_V_per_m2": 1.29, "asymmetry": 0.36, "isotope": "59Co", "quadrupole_coupling_size_MHz": 13.1, "highest_NQR_line_MHz": 2.76}}}, "structure": {"cell": {"a": 4.753, "b": 4.078, "c": 6.294, "beta": 102.69}, "sites": [["V", "2e", 0.0522, 0.25, 0.3447], ["Fe", "2e", 0.2563, 0.25, 0.7542], ["Fe", "2e", 0.6502, 0.25, 0.5475], ["Fe", "2e", 0.8439, 0.25, 0.9479], ["Co", "2e", 0.452, 0.25, 0.1469]], "relaxed_in": "r²SCAN", "starting_structure": "a calculated one from the Alexandria database"}, "ground_state": {"method": "r²SCAN", "program": "dft", "energy_above_hull_meV_per_atom": 35, "magnetic_order": "ferrimagnetic"}, "notes_on_the_results": {"notes": ["By Löwdin's projections, V's d orbitals hold 3.98 electrons, and dxy + dx²−y² − (dxz + dyz)/2 − dz² is −0.03, with z along the axis of Vzz. These counts move charge from anions to cations, so they compare only between sites with like neighbours, and to about 0.03 electron. A positive imbalance makes Vzz more positive, but uneven p orbitals, which aren't counted, often outweigh it.", "At Fe1, Fe2, Fe3 and Co, a coarser mesh of k-points may change the gradient by up to a quarter, or by 0.04 × 10²¹ V/m² where it is small.", "Where the asymmetry is near 1, Vzz's sign and axis say little."]}, "run_times": {"this_property": ["r²SCAN single point with electric field gradients, 2 runs (10 atoms, spin-polarised): 1.9 min (1,584 k-points) and 9.2 min (3,276 k-points) on 16 vCPUs (Intel Xeon).", "r²SCAN single point (10 atoms, 756 k-points, spin-polarised): 2.1 min on 16 vCPUs (Intel Xeon).", "Together these used 3.5 vCPU-hours."]}}